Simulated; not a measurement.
{"formula": "Sr3AlHO4", "space_group": "I4/mcm", "property": "orbital make-up of the electronic states", "method": {"name": "r²SCAN, with Löwdin's projections of the states", "program": "our DFT code", "known_error": "In our tests on 61 crystals, our DFT code and VASP agreed within 0.05 eV on a centre and 1 point on a share nine times in ten, but another choice of orbitals often changes a share by 10 to 60% of itself, and typically moves a centre by 0.1 eV, or by 0.3 for an early metal's d and 0.7 for a metal's p."}, "notes": ["Our DFT code projects the states on free atoms' orbitals, made orthogonal by Löwdin's method, and our own script averages over energy, so counts and shares are approximate.", "A shell's centre is the mean energy of the middle 80% of its filled states, over all its element's atoms, and its marks are the means around their 10% and 90% points. Its count includes its share of the bonds, so a formally empty shell has one too.", "What a shell has below the lowest energy that is counted, as in the 2s bands of N, O and F, is left out, so its count can be short.", "Energies are from the valence-band top, and states are counted down to −12 eV. A shell may have gaps between its marks, so its centre is a mean and needn't be a level. Weight in a distant band can pull a mark far out, and the centre too.", "The shares of the highest filled and the lowest empty state are means over any states that are degenerate with them. Those within 0.3 eV can differ, since a flatter band nearby can outweigh that state.", "The rest of the states lies in shells that aren't named, such as most elements' outer s, or in no orbital, as between the atoms. Most metals' empty p shells aren't projected on, so their neighbours' counts and shares take in part of that weight.", "The empty d shell of Sr is projected on for the shares, and not for the counts.", "The d shell of Sr is wide enough to take in part of the neighbours' states, so its weight in the filled states can be too high.", "The remaining notes are on the crystal's structure and ground state.", "The gap in r²SCAN is typically 20 to 30% too narrow, by our tests."], "structure": {"cell": {"a": 6.735, "c": 11.178}, "sites": [["Sr", "4a", 0, 0, 0.25], ["Sr", "8h", 0.1681, 0.6681, 0], ["Al", "4b", 0, 0.5, 0.25], ["O", "16l", 0.1428, 0.6428, 0.3518], ["H", "4c", 0, 0, 0]], "relaxed_in": "r²SCAN", "starting_structure": "a calculated one from the Open Quantum Materials Database"}, "values": {"filled_shells": {"Al 3p": {"electrons_per_atom": 0.7, "centre_eV": -2.59, "lower_mark_eV": -3.0, "upper_mark_eV": -1.7}, "O 2p": {"electrons_per_atom": 5.3, "centre_eV": -1.61, "lower_mark_eV": -3.1, "upper_mark_eV": -0.5}, "H 1s": {"electrons_per_atom": 1.6, "centre_eV": -1.3, "lower_mark_eV": -2.4, "upper_mark_eV": -0.5}}, "shares_within_0.3_eV_of_the_valence_band_top_percent": {"O 2p": 89, "Sr 4d": 5, "H 1s": 4, "the rest": 2}, "shares_within_0.3_eV_of_the_conduction_band_bottom_percent": {"Sr 4d": 78, "O 2p": 6, "Al 3p": 1, "the rest": 15}, "shares_of_the_highest_filled_state_percent": {"O 2p": 97, "Sr 4d": 1, "the rest": 2}, "shares_of_the_lowest_empty_state_percent": {"Sr 4d": 87, "O 2p": 3, "Al 3p": 2, "the rest": 8}}, "ground_state": {"method": "r²SCAN", "program": "our DFT code", "energy_above_hull_meV_per_atom": 0, "magnetic_order": "none"}, "run_times": {"this_property": ["Our DFT code, r²SCAN single point with density of states, 2 runs (18 atoms, 5×5×5 k-mesh, 10×10×10 k-mesh for the density of states): 14 to 17 s each on 16 vCPUs (AMD EPYC).", "Of these, the runs added for the analysis of the shells (methods run: r²SCAN) used 3.7 vCPU-minutes.", "Of these, the runs added for the analysis of the band edges (methods run: r²SCAN) used 4.5 vCPU-minutes.", "A calculation may also rest on runs that weren't added for it."]}}